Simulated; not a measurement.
{"formula": "Mo2CoIr5", "space_group": "Amm2", "property": "relaxed structure and formation energy", "method": {"name": "r²SCAN", "program": "dft", "known_error": "On magnetic metals in our tests, it missed measured formation enthalpies by 0.08 eV per atom and volumes by 2% on average. Its competing phases and elements may have used any of our builds. Put on one zero, their energies agreed within 0.13 meV per atom in nine of ten, but about one magnetic run in fifty ended in another state."}, "notes": ["A learned potential took the relaxation's first steps, and DFT finished it. No distortion of lower symmetry was looked for, except any that an order of spins or orbitals brings, so the crystal may be unstable against one.", "The values with spin–orbit coupling rest on a further run, with no atom moved and the spins started along c. All the others leave it out.", "The hull is built from a list of measured and predicted phases of these elements, in the same method. Most of those were relaxed by a learned potential and then loosely by DFT, which in a few left the potential's cell as it was.", "In our tests the cohesive energies of 22 transition metals missed by 0.4 eV per atom on average, and a compound carries its elements' errors in proportion.", "The states at the Fermi level are averaged over about 0.1 eV.", "A label such as Mo1 counts that element's sites, in the structure's order.", "The formation energy is relative to bcc Mo, ferromagnetic fcc Co (lower in r²SCAN than its usual form) and fcc Ir.", "Our list of phases has no other structure of this formula, so none was compared.", "r²SCAN puts the magnetic metals Cr, Fe and Co too low in energy beside many of their compounds, so one that has been made can seem unstable, most of all where that element is among its competing phases. In our tests, the formation energies of CoSb, Co₂P, Zr₂Co, HfCo₂, FeGe, FeSi and Cr₃Si lay about 0.1 to 0.2 eV per atom above measured ones, but those of Pt's alloys with Cr or Fe (CrPt₃, FePt, FePt₃ and Fe₃Pt) lay about as far below.", "r²SCAN can give a metal moments that are too large, or that the real one lacks, and can choose the wrong order."], "structure": {"cell": {"a": 4.353, "b": 5.462, "c": 9.451}, "sites": [["Mo", "2a", 0, 0, 0], ["Mo", "2b", 0.5, 0, 0.3374], ["Co", "2a", 0, 0, 0.5005], ["Ir", "2b", 0.5, 0, 0.831], ["Ir", "4d", 0, 0.2484, 0.752], ["Ir", "4e", 0.5, 0.2462, 0.5794]], "relaxed_in": "r²SCAN", "before_relaxation": {"source": "a calculated one from the Open Quantum Materials Database", "space_group": "Amm2", "cell": {"a": 4.37, "b": 5.491, "c": 9.494}, "sites": [["Mo", "2a", 0, 0, 0], ["Mo", "2b", 0.5, 0, 0.3365], ["Co", "2a", 0, 0, 0.4985], ["Ir", "2b", 0.5, 0, 0.8311], ["Ir", "4d", 0, 0.2489, 0.75], ["Ir", "4e", 0.5, 0.2438, 0.5799]]}}, "values": {"formation_energy_eV_per_atom": -0.294, "energy_above_hull_meV_per_atom": 21, "cohesive_energy_eV_per_atom": 6.75, "band_gap_eV": 0.0, "states_at_fermi_level_per_eV_per_atom": 0.64, "unenhanced_sommerfeld_coefficient_mJ_per_K2_per_mol_of_atoms": 1.5, "density_g_per_cm3": 17.91, "volume_Å3_per_atom": 14.05, "magnetic_order": "antiferromagnetic", "kind_of_order_is_decided_in_this_method": true, "net_moment_μB_per_formula_unit": 0.0, "formation_energy_with_spin_orbit_eV_per_atom": -0.293, "band_gap_with_spin_orbit_eV": 0.0, "states_at_fermi_level_with_spin_orbit_per_eV_per_atom": 0.64, "dimensions_of_bonding": 3, "is_polar": true, "nearest_neighbours_Å": {"Mo–Ir": 2.65, "Co–Ir": 2.67, "Ir–Ir": 2.67}, "neighbours": {"Mo1": "10 Ir at 2.69 to 2.75 Å and 2 Co at 2.73 Å [anticuboctahedron]", "Mo2": "10 Ir at 2.65 to 2.80 Å and 2 Co at 2.67 Å [anticuboctahedron]", "Co": "8 Ir (4 at 2.67, 2 at 2.72 and 2 at 2.74 Å) and 4 Mo (2 at 2.67 and 2 at 2.73 Å) [anticuboctahedron]", "Ir1": "8 Ir (4 at 2.67 and 4 at 2.73 Å) and 4 Mo (2 at 2.70 and 2 at 2.73 Å) [anticuboctahedron]", "Ir2": "6 Ir at 2.67 to 2.75 Å, 4 Mo (2 at 2.70, 1 at 2.71 and 1 at 2.75 Å) and 2 Co at 2.72 and 2.74 Å [anticuboctahedron]", "Ir3": "4 Mo (1 at 2.65, 2 at 2.69 and 1 at 2.80 Å), 2 Co at 2.67 Å and 6 Ir at 2.69 to 2.77 Å [anticuboctahedron]"}, "shortest_distances_of_other_pairs_Å": {"Mo–Mo": 3.82}, "lowest_mixture_of_other_formulas": [{"formula": "MoIr3", "space_group": "P6_3/mmc", "share_of_atoms": 0.5, "formation_energy_eV_per_atom": -0.36, "structure_is_from": "the Materials Project"}, {"formula": "MoIr2", "space_group": "Pnma", "share_of_atoms": 0.375, "formation_energy_eV_per_atom": -0.361, "structure_is_from": "Alexandria"}, {"formula": "Co", "share_of_atoms": 0.125}], "energy_above_that_mixture_meV_per_atom": 21}, "run_times": {"relaxation_and_ground_state": ["The learned potential PET-OMat, first guess at the structure, which DFT may not use (8 atoms): 9 s on 4 vCPUs (AMD EPYC).", "r²SCAN single point, 7 runs (8 atoms): from 17 s (441 k-points, light settings) to 31 s (512 k-points, spin-polarised, light settings) on 4 vCPUs (AMD EPYC), summing to 3.0 min.", "r²SCAN single point, 8 runs (spin-polarised): from 20 s (8 atoms, 864 k-points) to 82 s (32 atoms, 128 k-points, light settings) on 16 vCPUs (AMD EPYC), summing to 4.5 min.", "r²SCAN relaxation, 3 runs (spin-polarised): from 21 s (8 atoms, 320 k-points, 5 steps) to 44 s (16 atoms, 392 k-points, 3 steps) on 16 vCPUs (AMD EPYC), summing to 92 s.", "r²SCAN single point with band energies (16 atoms, 392 k-points, bands at 192 k-points, spin-polarised): 88 s on 16 vCPUs (AMD EPYC).", "r²SCAN single point with density of states (16 atoms, 108 k-points, 864-point k-mesh for the density of states, spin-polarised): 43 s on 16 vCPUs (AMD EPYC).", "r²SCAN+SOC single point with density of states (16 atoms, 108 k-points, 864-point k-mesh for the density of states): 1.9 min on 16 vCPUs (AMD EPYC).", "Together these used 2.9 vCPU-hours."]}}